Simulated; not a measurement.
{"material": "PdBi", "space_group": "Cmc2_1 (36)", "method": "Plane-wave PAW DFT in our DFT code, on a perfect, fully ordered crystal, which may really be disordered, or stable only at another pressure or temperature. The main method, r²SCAN, relaxed it at 0 K within its space group, and searched its primitive cell for a lower electronic or magnetic state. Its Fermi surface is in r²SCAN, PBEsol, LAK (the meta-GGA of Lebeda, Aschebrock and Kümmel), HSE06 and r²SCAN with spin–orbit coupling, all from that structure and any moments, with no further search. Spin–orbit coupling is left out unless it's named. The interpolated bands were cut into sheets at a row of energies, for a thermal mean at 295 K, and Chambers's formula was summed over the electrons' semiclassical orbits on them, without magnetic breakdown. Except in any section on phonons, the scattering isn't calculated. Every state is assumed to have either the same mean free path λ or the same relaxation time, whose size then cancels from the weak-field Hall coefficient. In r²SCAN, PBEsol, LAK and r²SCAN with spin–orbit coupling the sheets are the program's coarser ones, since the run with the usual ones failed. The Hall tensors for assumed scattering in r²SCAN, PBEsol, LAK and r²SCAN with spin–orbit coupling, at 295 K, and any bands' parts of them, come instead from further runs, in which our own code summed the weak-field limit of Chambers's formula over the sheets' triangles, with no orbits. Those sheets were cut at the usual accuracy, though in PBEsol, LAK and r²SCAN with spin–orbit coupling without the program's optional refinement.", "definitions": "The Hall tensor R is that of E = (R B) × J, and is negative for electrons. Its mean is a third of its trace. The Hall density is 1/|eR|, from that mean, and counts the carriers only for a single round pocket. ρλ is the resistivity times an equal path, and its mean is that of the mean conductivity. The Hall mobility is the size of the mean R over the mean resistivity, so in an anisotropic metal it mixes directions. It's left out where the anisotropy is extreme, or puts it above the mobility for every choice of axes. The ballistic conductance is per area of the named plane. x lies along a, y in the plane of a and b, and z at right angles to both.", "tests": "Our tests, as shares of a Hall tensor's largest component (or of 0.5e-10 m³/C, if that is more), for assumed scattering: in the main method, finer meshes and sheets moved about 4,000 metals' tensors at 0 K by a median 0.3%, about one in 100 by over 10%, and the worst by 56%. Our own sum over the triangles stands in for the orbits where the usual sheets failed, where ρλ differs over tenfold between directions, or where the tensors at 0 and 295 K lie very far apart. In PBEsol, VASP with BoltzTraP2 repeated 131 cells of up to 8 atoms within a median 2.5% for equal paths and 5% for equal times, though a tenth were over about 20% off, and the worst 73%. The finer settings moved the mean transverse magnetoresistance at 100 T nm by a median 0.3% of itself and up to 20%, where it's over 0.001%. HSE06's k-mesh is twice as coarse as the others', and neither it nor the phonons' meshes were tested.", "lab_check": "Our Hall coefficients missed their lab check, which was fixed beforehand for equal paths. In 15 nonmagnetic compounds at room temperature, two of them silicides and none an aluminide, the main method's differed from the measured ones by a median 59%, with one sign wrong, and 5 of 14 elements' signs were wrong too. For equal times the compounds' differed by 57%, with no sign wrong. With the phonons' own scattering they differed by 39%, with no sign wrong, in the 14 that gave a value. Most of the measurements are of films or were read off figures, and three doubtful ones were left out. Other studies of three of our worst misses, which we looked for only afterwards, differ from those used by up to tenfold and lie nearer to ours, so these figures may overstate our errors up to twofold.", "series": ["The Bi–Pd system: Hall coefficients"], "doubts": ["Some of these results are doubtful; see the notes after them."], "with_the_phonons'_scattering": "Its phonons weren't calculated, so its stability is unchecked too.", "Hall_coefficient_at_295_K_for_assumed_scattering_1e-10_m3_C": {"r²SCAN": {"equal_mean_free_paths": {"field along a": 0.254, "field along b": 2.02, "field along c": 1.14, "mean": 1.14}, "equal_relaxation_times": {"field along a": 0.682, "field along b": 1.19, "field along c": 2.99, "mean": 1.62}}, "PBEsol": {"equal_mean_free_paths": {"field along a": -0.073, "field along b": 1.5, "field along c": 1.32, "mean": 0.919}, "equal_relaxation_times": {"field along a": 0.322, "field along b": 0.708, "field along c": 3.09, "mean": 1.37}}, "LAK": {"equal_mean_free_paths": {"field along a": 0.227, "field along b": 2.3, "field along c": 1.01, "mean": 1.18}, "equal_relaxation_times": {"field along a": 0.848, "field along b": 1.5, "field along c": 2.77, "mean": 1.71}}, "HSE06": {"equal_mean_free_paths": {"field along a": 0.258, "field along b": 2.06, "field along c": 1.1, "mean": 1.14}, "equal_relaxation_times": {"field along a": 0.733, "field along b": 1.19, "field along c": 2.7, "mean": 1.54}}, "r²SCAN with spin–orbit coupling": {"equal_mean_free_paths": {"field along a": 1.24, "field along b": 1.49, "field along c": 2.66, "mean": 1.8}, "equal_relaxation_times": {"field along a": 0.482, "field along b": 2.19, "field along c": 4.13, "mean": 2.27}}}, "its_mean_for_equal_paths": {"sign": "All 5 methods with a value have it positive, though they share that assumption.", "range_across_methods_1e-10_m3_C": 0.881, "as_percent_of_their_mean_size": 71.0}, "from_that_mean": {"r²SCAN": {"sign": "as of holes", "Hall_density_1e22_per_cm3": 5.49, "Hall_density_per_atom": 1.18, "Hall_mobility_for_each_nm_of_path_cm2_V_s": 0.771}, "PBEsol": {"sign": "as of holes", "Hall_density_1e22_per_cm3": 6.79, "Hall_density_per_atom": 1.46, "Hall_mobility_for_each_nm_of_path_cm2_V_s": 0.619}, "LAK": {"sign": "as of holes", "Hall_density_1e22_per_cm3": 5.3, "Hall_density_per_atom": 1.14, "Hall_mobility_for_each_nm_of_path_cm2_V_s": 0.797}, "HSE06": {"sign": "as of holes", "Hall_density_1e22_per_cm3": 5.47, "Hall_density_per_atom": 1.17, "Hall_mobility_for_each_nm_of_path_cm2_V_s": 0.767}, "r²SCAN with spin–orbit coupling": {"sign": "as of holes", "Hall_density_1e22_per_cm3": 3.47, "Hall_density_per_atom": 0.745, "Hall_mobility_for_each_nm_of_path_cm2_V_s": 1.14}}, "by_band_in_r²SCAN_for_equal_paths": {"about": "The bands near the Fermi level, upwards in energy, but for those with next to no part. Two that a screw axis sticks together on a face of the zone count as one.", "bands": [{"percent_of_the_conductivity": 14.7, "part_of_the_mean_Hall_coefficient_1e-10_m3_C": 1.45}, {"percent_of_the_conductivity": 29.8, "part_of_the_mean_Hall_coefficient_1e-10_m3_C": 1.74}, {"percent_of_the_conductivity": 54.1, "part_of_the_mean_Hall_coefficient_1e-10_m3_C": -1.44}, {"percent_of_the_conductivity": 1.4, "part_of_the_mean_Hall_coefficient_1e-10_m3_C": -0.611}]}, "magnetoresistance": {"about": "The rise of the resistivity in a field, in % and to no finer than 0.001, for equal paths. It depends only on the field times the path. A mean is over fields and currents along x, y and z. These values have no lab check.", "transverse_mean": {"r²SCAN": {"100 T nm": 2.7, "1000 T nm": 54.0}, "PBEsol": {"100 T nm": 2.6, "1000 T nm": 54.0}, "LAK": {"100 T nm": 2.7, "1000 T nm": 53.0}, "HSE06": {"100 T nm": 2.8, "1000 T nm": 54.0}, "r²SCAN with spin–orbit coupling": {"100 T nm": 2.4, "1000 T nm": 51.0}}, "longitudinal_mean": {"r²SCAN": {"100 T nm": 1.1, "1000 T nm": 16.0}, "PBEsol": {"100 T nm": 1.1, "1000 T nm": 17.0}, "LAK": {"100 T nm": 1.1, "1000 T nm": 16.0}, "HSE06": {"100 T nm": 1.2, "1000 T nm": 17.0}, "r²SCAN with spin–orbit coupling": {"100 T nm": 0.89, "1000 T nm": 15.0}}, "in_r²SCAN_at_100_T_nm": {"field along x": {"current along x": 1.4, "current along y": 2.4, "current along z": 3.0}, "field along y": {"current along x": 2.9, "current along y": 0.83, "current along z": 3.2}, "field along z": {"current along x": 2.3, "current along y": 2.2, "current along z": 1.1}}}, "Fermi_surface": {"r²SCAN": {"rho_lambda_1e-16_ohm_m2": {"along a": 14.5, "along b": 14.3, "along c": 15.6, "mean": 14.8}, "mean_speed_1e5_m_s": 7.44, "ballistic_conductance_1e15_S_m2": {"(001)": 0.485, "(100)": 0.501, "(010)": 0.497, "(110)": 0.529, "(101)": 0.496, "(011)": 0.51, "(111)": 0.519}}, "PBEsol": {"rho_lambda_1e-16_ohm_m2": {"along a": 14.6, "along b": 14.3, "along c": 15.6, "mean": 14.8}, "mean_speed_1e5_m_s": 6.97, "ballistic_conductance_1e15_S_m2": {"(001)": 0.483, "(100)": 0.496, "(010)": 0.493, "(110)": 0.527, "(101)": 0.493, "(011)": 0.506, "(111)": 0.517}}, "LAK": {"rho_lambda_1e-16_ohm_m2": {"along a": 14.5, "along b": 14.2, "along c": 15.7, "mean": 14.8}, "mean_speed_1e5_m_s": 7.57, "ballistic_conductance_1e15_S_m2": {"(001)": 0.483, "(100)": 0.503, "(010)": 0.497, "(110)": 0.53, "(101)": 0.495, "(011)": 0.51, "(111)": 0.519}}, "HSE06": {"rho_lambda_1e-16_ohm_m2": {"along a": 14.6, "along b": 14.4, "along c": 15.7, "mean": 14.9}, "mean_speed_1e5_m_s": 8.59, "ballistic_conductance_1e15_S_m2": {"(001)": 0.481, "(100)": 0.498, "(010)": 0.492, "(110)": 0.526, "(101)": 0.491, "(011)": 0.506, "(111)": 0.516}}, "r²SCAN with spin–orbit coupling": {"rho_lambda_1e-16_ohm_m2": {"along a": 14.7, "along b": 14.7, "along c": 18.6, "mean": 15.8}, "mean_speed_1e5_m_s": 5.97, "ballistic_conductance_1e15_S_m2": {"(001)": 0.422, "(100)": 0.479, "(010)": 0.479, "(110)": 0.508, "(101)": 0.469, "(011)": 0.471, "(111)": 0.49}}}, "at_0_K": {"Hall_coefficient_1e-10_m3_C": {"r²SCAN": {"equal_mean_free_paths": {"field along a": 0.278, "field along b": 2.28, "field along c": 0.73, "mean": 1.1}, "equal_relaxation_times": {"field along a": 0.691, "field along b": 1.16, "field along c": 2.79, "mean": 1.55}}}, "largest_change_of_a_component_with_finer_meshes_and_sheets_in_r²SCAN": {"equal_mean_free_paths": {"1e-10_m3_C": 0.004, "percent_of_the_largest_component": 0.2}, "equal_relaxation_times": {"1e-10_m3_C": 0.003, "percent_of_the_largest_component": 0.1}}}, "copper_calculated_likewise": {"Hall_coefficient_at_295_K_1e-10_m3_C": {"with_the_phonons'_scattering": {"r²SCAN": -0.399, "PBEsol": -0.389, "RPBE": -0.477}, "equal_mean_free_paths": {"r²SCAN": -0.357, "PBEsol": -0.358, "LAK": -0.35, "HSE06": -0.375}, "equal_relaxation_times": {"r²SCAN": -0.452, "PBEsol": -0.453, "LAK": -0.444, "HSE06": -0.472}}, "transverse_magnetoresistance_at_100_T_nm_percent": {"r²SCAN": 0.027, "PBEsol": 0.027, "LAK": 0.027, "HSE06": 0.028}}, "structure_in_r²SCAN": {"conventional_cell": {"lengths_A": [8.7613, 7.3047, 10.7259], "angles_deg": [90.0, 90.0, 90.0]}, "primitive_vectors_A": [[4.3806, -3.6523, 0.0], [4.3806, 3.6523, 0.0], [0.0, 0.0, 10.7259]], "fractional_sites": [["Pd", 0.9126, 0.0874, 0.0], ["Pd", 0.0874, 0.9126, 0.5], ["Pd", 0.6733, 0.3267, 0.4933], ["Pd", 0.3267, 0.6733, 0.9933], ["Pd", 0.8662, 0.6245, 0.6671], ["Pd", 0.1338, 0.3755, 0.1671], ["Pd", 0.6245, 0.8662, 0.1671], ["Pd", 0.3755, 0.1338, 0.6671], ["Bi", 0.877, 0.123, 0.7278], ["Bi", 0.123, 0.877, 0.2278], ["Bi", 0.6356, 0.3644, 0.2242], ["Bi", 0.3644, 0.6356, 0.7242], ["Bi", 0.8501, 0.6062, 0.9443], ["Bi", 0.1499, 0.3938, 0.4443], ["Bi", 0.6062, 0.8501, 0.4443], ["Bi", 0.3938, 0.1499, 0.9443]]}, "notes_on_the_results": {"doubts": ["In HSE06 the program warned of a possible lower state, with a gap or unpaired spins, though true metals can get that warning too. None was searched for.", "In r²SCAN its bands' parts of the mean Hall coefficient for equal paths nearly cancel, so unequal scattering could change even its sign."]}, "run_times": ["r²SCAN relaxation of the crystal, with a search for lower electronic states, in our DFT code (16 atoms): 715 s on 32 vCPUs (Intel Xeon).", "r²SCAN Fermi sheets at 295 K, with their orbits in a magnetic field, in our DFT code, in which at least one calculation stopped for want of memory: 111 s on 16 vCPUs (AMD EPYC).", "r²SCAN Fermi sheets at 295 K, with their orbits in a magnetic field, in our DFT code (16 atoms): 53 s on 16 vCPUs (AMD EPYC).", "r²SCAN Fermi sheets at 0 K, with their orbits in a magnetic field, in our DFT code, 2 runs (16 atoms): 135 to 183 s each on 16 vCPUs (Intel Xeon).", "PBEsol Fermi sheets at 295 K, with their orbits in a magnetic field, in our DFT code, in which at least one calculation stopped for want of memory: 137 s on 16 vCPUs (AMD EPYC).", "PBEsol Fermi sheets at 295 K, with their orbits in a magnetic field, in our DFT code (16 atoms): 73 s on 16 vCPUs (Intel Xeon).", "LAK Fermi sheets at 295 K, with their orbits in a magnetic field, in our DFT code, in which at least one calculation stopped for want of memory: 378 s on 16 vCPUs (Intel Xeon).", "LAK Fermi sheets at 295 K, with their orbits in a magnetic field, in our DFT code (16 atoms): 148 s on 16 vCPUs (Intel Xeon).", "HSE06 Fermi sheets at 295 K, with their orbits in a magnetic field, in our DFT code (16 atoms): 476 s on 16 vCPUs (AMD EPYC).", "r²SCAN with spin–orbit coupling Fermi sheets at 295 K, with their orbits in a magnetic field, in our DFT code, in which at least one calculation stopped for want of memory: 928 s on 16 vCPUs (Intel Xeon).", "r²SCAN with spin–orbit coupling Fermi sheets at 295 K, with their orbits in a magnetic field, in our DFT code (16 atoms): 249 s on 16 vCPUs (Intel Xeon).", "r²SCAN Fermi sheets at 295 K, for the sum over their triangles, in our DFT code (16 atoms): 1,278 s on 16 vCPUs (Intel Xeon).", "PBEsol Fermi sheets at 295 K, for the sum over their triangles, in our DFT code (16 atoms): 86 s on 16 vCPUs (Intel Xeon).", "LAK Fermi sheets at 295 K, for the sum over their triangles, in our DFT code (16 atoms): 122 s on 16 vCPUs (Intel Xeon).", "r²SCAN with spin–orbit coupling Fermi sheets at 295 K, for the sum over their triangles, in our DFT code (16 atoms): 382 s on 16 vCPUs (Intel Xeon)."]}